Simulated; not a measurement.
{"formula": "BaHfGe2O7", "space_group": "C2", "property": "orbital make-up of the electronic states", "method": {"name": "r²SCAN, with Löwdin's projections of the states", "program": "our DFT code", "known_error": "In our tests on 61 crystals, our DFT code and VASP agreed within 0.05 eV on a centre and 1 point on a share nine times in ten, but another choice of orbitals often changes a share by 10 to 60% of itself, and typically moves a centre by 0.1 eV, or by 0.3 for an early metal's d and 0.7 for a metal's p."}, "notes": ["Our DFT code projects the states on free atoms' orbitals, made orthogonal by Löwdin's method, and our own script averages over energy, so counts and shares are approximate.", "A shell's centre is the mean energy of the middle 80% of its filled states, over all its element's atoms, and its marks are the means around their 10% and 90% points. Its count includes its share of the bonds, so a formally empty shell has one too.", "What a shell has below the lowest energy that is counted, as in the 2s bands of N, O and F, is left out, so its count can be short.", "Energies are from the valence-band top, and states are counted down to −12 eV, or −17 for Ba 5p and Ge 4s. A shell may have gaps between its marks, so its centre is a mean and needn't be a level. Weight in a distant band can pull a mark far out, and the centre too.", "The shares of the highest filled and the lowest empty state are means over any states that are degenerate with them. Those within 0.3 eV can differ, since a flatter band nearby can outweigh that state.", "The empty d shell of Ba is projected on for the shares, and not for the counts.", "The d shell of Ba is wide enough to take in part of the neighbours' states, so its weight in the filled states can be too high.", "These states are calculated without spin–orbit coupling, which would split Ba 5p and Hf 5d.", "The remaining notes are on the crystal's structure and ground state.", "The gap in r²SCAN is typically 20 to 30% too narrow, by our tests."], "caution": "Some of these results are doubtful; see the notes after them.", "structure": {"cell": {"a": 7.376, "b": 8.92, "c": 4.867, "beta": 99.07}, "sites": [["Ba", "2a", 0, 0, 0], ["Hf", "2a", 0, 0.5867, 0], ["Ge", "4c", 0.2142, 0.2646, 0.4328], ["O", "2b", 0, 0.1857, 0.5], ["O", "4c", 0.1346, 0.7647, 0.2578], ["O", "4c", 0.1658, 0.4292, 0.2378], ["O", "4c", 0.2045, 0.6263, 0.7727]], "relaxed_in": "r²SCAN", "starting_structure": "a calculated one from the Alexandria database"}, "values": {"filled_shells": {"Ba 5p": {"electrons_per_atom": 5.9, "centre_eV": -9.75, "lower_mark_eV": -9.9, "upper_mark_eV": -7.4}, "Hf 5d": {"electrons_per_atom": 1.7, "centre_eV": -2.93, "lower_mark_eV": -5.5, "upper_mark_eV": -1.3}, "Ge 4s": {"electrons_per_atom": 0.5, "centre_eV": -6.99, "lower_mark_eV": -7.9, "upper_mark_eV": -5.6}, "Ge 4p": {"electrons_per_atom": 1.0, "centre_eV": -3.88, "lower_mark_eV": -5.5, "upper_mark_eV": -2.1}, "O 2p": {"electrons_per_atom": 5.1, "centre_eV": -2.09, "lower_mark_eV": -5.3, "upper_mark_eV": -0.4}}, "shares_within_0.3_eV_of_the_valence_band_top_percent": {"O 2p": 95, "Ba 5d": 1, "Ge 4p": 1, "Hf 5d": 1, "the rest": 3}, "shares_within_0.3_eV_of_the_conduction_band_bottom_percent": {"Ge 4s": 19, "O 2p": 13, "Hf 5d": 3, "Ge 4p": 2, "Ba 5d": 2, "the rest": 62}, "shares_of_the_highest_filled_state_percent": {"O 2p": 94, "the rest": 6}, "shares_of_the_lowest_empty_state_percent": {"Ge 4s": 18, "O 2p": 10, "Hf 5d": 2, "Ge 4p": 2, "Ba 5d": 2, "the rest": 66}}, "ground_state": {"method": "r²SCAN", "program": "our DFT code", "energy_above_hull_meV_per_atom": 49, "magnetic_order": "none"}, "notes_on_the_results": {"notes": ["The highest energy at which Ba 5p holds most of the states is −9.55 eV, and the next band begins 1.65 eV above that.", "The rest of the states lies in shells that aren't named, such as most elements' outer s, or in no orbital, as between the atoms. At the conduction-band bottom it is so large that the named shells are a poor description. Most metals' empty p shells aren't projected on, so their neighbours' counts and shares take in part of that weight."]}, "run_times": {"this_property": ["Our DFT code, r²SCAN single point with density of states, 2 runs (11 atoms, 5×5×5 k-mesh, 1,200-point k-mesh for the density of states): 40 to 41 s each on 16 vCPUs (AMD EPYC).", "Of these, the runs added for the analysis of the shells (methods run: r²SCAN) used 11 vCPU-minutes.", "Of these, the runs added for the analysis of the band edges (methods run: r²SCAN) used 11 vCPU-minutes.", "A calculation may also rest on runs that weren't added for it."]}}